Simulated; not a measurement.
{"formula": "NaNpSn2Cl8", "space_group": "P-1", "property": "relaxed structure and formation energy", "method": {"name": "r²SCAN+rVV10", "program": "dft", "known_error": "On compounds of Pa to Cm in our tests, with or without rVV10, it missed over 50 measured formation enthalpies by 0.07 to 0.08 eV per atom and 147 volumes by 2.2% on average."}, "notes": ["A learned potential took the relaxation's first steps, and DFT finished it. No distortion of lower symmetry was looked for, except any that an order of spins or orbitals brings, so the crystal may be unstable against one.", "The values with spin–orbit coupling rest on a further run, with no atom moved and the spins started along c. All the others leave it out. With Pa to Cm we haven't tested the coupling's effect on the formation energy against measurement, and it can differ much between functionals and between programs.", "The hull is built from a list of measured and predicted phases of these elements, in the same method. Most of those were relaxed by a learned potential and then loosely by DFT, which in a few left the potential's cell as it was.", "In our tests the cohesive energies of Th to Cm missed by up to 1 eV per atom.", "A label such as Cl1 counts that element's sites, in the structure's order.", "The formation energy is relative to bcc Na, α-Np, grey Sn and Cl₂ molecules.", "Our list of phases has no other structure of this formula, so none was compared.", "A partly filled 5f shell has several states in r²SCAN, and a calculation can end in one that is up to 0.1 eV per atom above the lowest, with another gap and another ranking of the magnetic orders.", "The moments on neptunium are the spins alone, without the orbital moment, which opposes the spin and is usually as large or larger. The real moments on neptunium, and their order, may be quite different, or they may vanish.", "Neptunium has no stable isotope, so this crystal is radioactive.", "r²SCAN+rVV10 can choose the wrong magnetic order, or give one to a crystal that really has none."], "caution": "Some of these results are doubtful; see the notes after them.", "values": {"formation_energy_eV_per_atom": -1.742, "energy_above_hull_meV_per_atom": 73, "cohesive_energy_eV_per_atom": 3.7, "band_gap_eV": 1.82, "gap_is_direct": false, "least_direct_gap_eV": 1.84, "density_g_per_cm3": 3.75, "volume_Å3_per_atom": 28.79, "magnetic_order": "ferromagnetic", "kind_of_order_is_decided_in_this_method": false, "net_moment_μB_per_formula_unit": 4.0, "formation_energy_with_spin_orbit_eV_per_atom": -1.717, "band_gap_with_spin_orbit_eV": 1.72, "dimensions_of_bonding": 3, "is_polar": false, "nearest_neighbours_Å": {"Sn–Cl": 2.57, "Np–Cl": 2.74, "Na–Cl": 2.77}, "neighbours": {"Na": "6 Cl (2 at 2.77, 2 at 2.85 and 2 at 2.86 Å) [NaCl₆ octahedron, angles 74 to 106°]", "Np": "6 Cl (2 at 2.74 and 4 at 2.76 Å) [NpCl₆ octahedron, angles 78 to 102°]", "Sn": "6 Cl at 2.57 to 3.19 Å [SnCl₆ octahedron, uneven bonds, angles 78 to 117°]", "Cl1 and Cl2": "1 Np at 2.76 Å, 1 Sn at 2.82 to 2.86 Å and 1 Na at 2.85 to 2.86 Å", "Cl3": "1 Np at 2.74 Å and 2 Sn at 2.74 and 3.19 Å", "Cl4": "2 Sn at 2.57 and 2.92 Å and 1 Na at 2.77 Å"}, "lowest_mixture_of_other_formulas": [{"formula": "NaSn2Cl5", "space_group": "Pnnm", "share_of_atoms": 0.667, "formation_energy_eV_per_atom": -1.456, "structure_is_from": "the Materials Project"}, {"formula": "NpCl3", "space_group": "P6_3/m", "share_of_atoms": 0.333, "formation_energy_eV_per_atom": -2.533, "structure_is_from": "the Materials Project"}], "energy_above_that_mixture_meV_per_atom": 73}, "structure": {"cell": {"a": 5.99, "b": 6.575, "c": 8.774, "alpha": 89.27, "beta": 90.73, "gamma": 90.16}, "sites": [["Na", "1a", 0, 0, 0], ["Np", "1b", 0, 0, 0.5], ["Sn", "2i", 0.4671, 0.4954, 0.2372], ["Cl", "2i", 0.2106, 0.8156, 0.7468], ["Cl", "2i", 0.2651, 0.887, 0.2611], ["Cl", "2i", 0.2496, 0.3434, 0.5483], ["Cl", "2i", 0.2687, 0.338, 0.956]], "relaxed_in": "r²SCAN+rVV10", "before_relaxation": {"source": "a calculated one from the Alexandria database", "space_group": "P-1", "cell": {"a": 6.504, "b": 6.741, "c": 8.641, "alpha": 89.99, "beta": 89.94, "gamma": 88.96}, "sites": [["Na", "1a", 0, 0, 0], ["Np", "1b", 0, 0, 0.5], ["Sn", "2i", 0.4985, 0.5024, 0.2402], ["Cl", "2i", 0.2035, 0.8198, 0.7428], ["Cl", "2i", 0.2316, 0.8486, 0.2588], ["Cl", "2i", 0.2572, 0.3154, 0.5282], ["Cl", "2i", 0.285, 0.3317, 0.9803]]}}, "notes_on_the_results": {"notes": ["Through its 6 Cl, Na shares edges with 2 Np, and corners with 8 Sn. Through its 6 Cl, Np shares edges with 2 Na, and corners with 8 Sn. Through its 6 Cl, Sn shares edges with 2 Sn, and corners with 4 Na and 4 Np.", "The magnetic order is undecided, since the lowest states are too close to rank with confidence.", "The gap depends on the order: in r²SCAN+rVV10 and on the same k-points, another state, with opposed spins and no net moment, has a gap that is 0.06 eV wider.", "The band gap is indirect, from the zone-boundary point k = (0, 0, 0.5) to the zone-boundary point k = (0.5, −0.5, 0). Both edges of the gap belong to the majority spin. The least direct gap within one spin lies at Γ. r²SCAN puts the filled 5f levels of neptunium too high and the empty ones too low, so the real gap may be much wider than r²SCAN's, as it was by 1.5 to 2 eV in our tests of three dioxides. Here k is in the reciprocal axes of the conventional cell."]}, "run_times": {"relaxation_and_ground_state": ["The learned potential PET-OMat, first guess at the structure, which DFT may not use (12 atoms): 8 s on 4 vCPUs (Intel Xeon).", "r²SCAN+rVV10 single point, 21 runs (spin-polarised): from 17 s (12 atoms, 72 k-points, light settings) to 25 min (24 atoms, 72 k-points) on 16 vCPUs, summing to 50 min.", "r²SCAN+rVV10 single point (24 atoms, 72 k-points, spin-polarised): 8.8 min on 32 vCPUs (Intel Xeon).", "r²SCAN+rVV10 relaxation, with its SCF unconverged (12 atoms, 36 k-points, spin-polarised): 2.3 min on 16 vCPUs (Intel Xeon).", "r²SCAN+rVV10 relaxation, 2 runs (12 atoms, spin-polarised): 2.2 min (24 k-points, 2 steps) and 14 min (36 k-points, 16 steps) on 16 vCPUs (Intel Xeon).", "r²SCAN+rVV10 single point with band energies, 3 runs (12 atoms, spin-polarised): from 89 s (24 k-points, bands at 18 k-points) to 5.2 min (144 k-points, bands at 37 k-points) on 16 vCPUs, summing to 9.4 min.", "r²SCAN+rVV10+SOC single point with band energies (12 atoms, 24 k-points, bands at 18 k-points): 4.4 min on 16 vCPUs (Intel Xeon).", "Together these used 27 vCPU-hours."]}}